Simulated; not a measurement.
{"formula": "La4RuSi", "space_group": "C2/c", "property": "Bader charges", "method": {"name": "r²SCAN, with Bader's analysis of the density", "program": "our DFT code", "known_error": "In our tests on over 100 crystals, our DFT code's and VASP's mean charges of an element differed by 0.01 e in the median, and by about 0.3 e at most, in perchlorates, where our DFT code's match a calculation with all the electrons."}, "notes": ["Sites are numbered by element in the order of the structure's list, and are given only where an element's atoms differ by 0.05 e or more.", "A Bader charge is not an oxidation state: in a salt it's usually smaller, and in an alloy it also counts how the atoms share the space.", "Our own script averages the atoms' charges, and gives any maximum of the density on a bond between two like atoms of a non-metal or metalloid to those atoms.", "Electrons between the atoms, as in an electride, count as an atom's unless the density has a maximum there."], "caution": "The crystal's structure or ground state is in some doubt; see the notes after the results.", "structure": {"cell": {"a": 9.104, "b": 14.096, "c": 6.451, "beta": 121.52}, "sites": [["La", "8f", 0.1215, 0.1857, 0.0826], ["La", "8f", 0.2179, 0.4372, 0.3166], ["Ru", "4e", 0, 0.0061, 0.25], ["Si", "4e", 0, 0.6254, 0.25]], "relaxed_in": "r²SCAN", "starting_structure": "a calculated one from the Alexandria database"}, "values": {"mean_charges_e": {"La": 0.88, "Ru": -1.61, "Si": -1.92}, "charges_of_unlike_sites_e": {"La1": 0.83, "La2": 0.93}, "mean_basin_volumes_Å3": {"La": 28.8, "Ru": 26.1, "Si": 35.0}}, "ground_state": {"method": "r²SCAN", "program": "our DFT code", "energy_above_hull_meV_per_atom": 61, "magnetic_order": "ferromagnetic", "kind_of_order_is_decided_in_this_method": false}, "notes_on_the_results": {"notes": ["The remaining notes are on the crystal's structure and ground state.", "The magnetic order is undecided, since a rougher run with opposed spins, which are slight within the atomic spheres, ended near or below parallel spins and wasn't followed up. DFT often gives a metal weak moments that the real one lacks, so this one's may not be real."]}, "run_times": {"this_property": ["Our DFT code, r²SCAN single point with Bader charges (12 atoms, 288 k-points, spin-polarised): 99 s on 16 vCPUs (AMD EPYC)."]}}